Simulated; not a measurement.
{"formula": "BaSrCa2Sb2O", "space_group": "I4mm", "property": "phonon spectrum", "method": {"name": "harmonic phonons by finite displacements in r²SCAN+rVV10", "program": "The DFT code for the forces and phonopy 4.13 for the interpolation, with our own scripts for the force constants and sums", "known_error": "In our tests of r²SCAN on insulators without moments, the highest optical frequency at Γ, without any longitudinal shift, was typically 1.3% from the measured one (91 crystals) and the entropy at 298 K 1.2% (62), with nine in ten within about 6 and 4%, but one soft polar mode was 30% too low."}, "notes": ["The force constants are from frozen waves at 4 distinct wavevectors, on a superlattice that is at least 9 Å across.", "The LO–TO splitting is from Born charges and ε∞ found by perturbation theory with r²SCAN.", "The optical frequencies at Γ are without the shift of the longitudinal modes.", "On a superlattice under 10 Å across the displacements may be off by 5% or more, since it has few of the long waves on which they rest.", "The sums over the modes are given whether or not the crystal survives to each temperature, and leave out anharmonicity and thermal expansion.", "An instability between the calculated wavevectors could be missed, as could a weak one to a uniform strain.", "The Debye temperature is that of a Debye spectrum with the same mean frequency, and can lie far from the usual one, which rests on the sound waves.", "The dispersion's lines are in the reciprocal axes of the conventional cell, and run from Γ up to the wave that doubles the primitive cell. A point with * is interpolated, which is least sure for the lowest branches, and can make a real mode imaginary. At ζ = 0 the longitudinal modes have their shift for that direction. On a superlattice under 10 Å across, a low mode with * can be off by half or more, as one was in our test of HfVGe.", "Wavevectors q are in the reciprocal axes of the conventional cell.", "The values leave out spin–orbit coupling.", "The remaining notes are on the crystal's structure and ground state.", "Without spin–orbit coupling, a narrow gap in r²SCAN+rVV10 of a compound of Sb, Te, Hg or Tl can be too wide as well as too narrow.", "With spin–orbit coupling a gap in r²SCAN+rVV10 is usually too narrow, so it needn't be nearer the real one than the gap without."], "structure": {"cell": {"a": 4.823, "c": 17.336}, "sites": [["Ba", "2a", 0, 0, 0], ["Sr", "2a", 0, 0, 0.3303], ["Ca", "4b", 0, 0.5, 0.1719], ["Sb", "2a", 0, 0, 0.5415], ["Sb", "2a", 0, 0, 0.8003], ["O", "2a", 0, 0, 0.1794]], "relaxed_in": "r²SCAN+rVV10", "starting_structure": "a calculated one from the Open Quantum Materials Database"}, "values": {"has_imaginary_modes": false, "highest_frequency_cm-1": 364, "optical_frequencies_at_gamma_cm-1": [66, 66, 93, 104, 110, 110, 119, 119, 122, 134, 134, 160, 169, 224, 224, 274, 274, 305], "highest_longitudinal_frequency_at_gamma_cm-1": 342, "frequencies_at_zone_boundary_cm-1": {"q = (0, 0, 1)": [32, 32, 58, 58, 67, 76, 112, 114, 114, 116, 116, 134, 134, 143, 160, 167, 224, 224, 275, 275, 338], "q = (1/2, 0, 1/2)": [65, 75, 83, 89, 91, 95, 97, 100, 102, 112, 120, 124, 165, 185, 187, 188, 198, 230, 253, 270, 364], "q = (1/2, 1/2, 0)": [70, 71, 71, 89, 90, 91, 100, 109, 110, 113, 114, 122, 124, 125, 179, 180, 243, 255, 291, 337, 338]}, "dispersion_cm-1": {"(ζ, 0, 0)": {"ζ = 0": [0, 0, 0, 66, 67, 93, 104, 110, 115, 119, 120, 122, 134, 158, 160, 169, 224, 225, 274, 304, 323], "ζ = 1/4*": [44, 53, 69, 74, 76, 89, 100, 108, 112, 113, 117, 131, 150, 164, 173, 179, 215, 227, 272, 282, 345], "ζ = 1/2*": [65, 75, 83, 89, 91, 95, 98, 99, 102, 113, 117, 126, 165, 185, 187, 188, 199, 230, 253, 270, 364], "ζ = 3/4*": [53, 61, 61, 71, 82, 93, 96, 109, 110, 111, 121, 128, 149, 163, 170, 177, 216, 227, 272, 291, 333], "ζ = 1": [32, 32, 58, 58, 67, 76, 112, 114, 114, 116, 116, 134, 134, 143, 160, 167, 224, 224, 275, 275, 338]}, "(ζ, ζ, 0)": {"ζ = 0": [0, 0, 0, 66, 67, 93, 104, 110, 115, 119, 120, 122, 134, 158, 160, 169, 224, 225, 274, 304, 323], "ζ = 1/8*": [30, 31, 57, 71, 71, 92, 99, 111, 116, 116, 118, 128, 133, 164, 168, 173, 213, 233, 283, 292, 329], "ζ = 1/4*": [54, 56, 78, 80, 89, 96, 102, 106, 111, 114, 114, 122, 131, 172, 178, 182, 209, 253, 267, 305, 338], "ζ = 3/8*": [67, 67, 79, 87, 89, 96, 103, 105, 109, 115, 115, 120, 126, 143, 178, 181, 243, 247, 279, 328, 340], "ζ = 1/2": [70, 71, 71, 89, 90, 91, 100, 109, 110, 113, 114, 122, 124, 125, 179, 180, 243, 255, 291, 337, 338]}, "(0, 0, ζ)": {"ζ = 0": [0, 0, 0, 66, 66, 101, 110, 110, 113, 119, 119, 134, 134, 142, 160, 169, 224, 224, 274, 274, 342], "ζ = 1/4*": [11, 11, 20, 65, 65, 100, 110, 110, 112, 118, 118, 134, 134, 143, 160, 169, 224, 224, 275, 275, 341], "ζ = 1/2*": [21, 21, 39, 63, 63, 94, 111, 111, 112, 118, 118, 134, 134, 143, 160, 168, 224, 224, 275, 275, 340], "ζ = 3/4*": [29, 29, 56, 59, 59, 85, 112, 113, 113, 116, 116, 134, 134, 143, 160, 168, 225, 225, 275, 275, 339], "ζ = 1": [32, 32, 58, 58, 67, 76, 112, 114, 114, 116, 116, 134, 134, 143, 160, 167, 224, 224, 275, 275, 338]}}, "density_of_states": {"bin_width_cm-1": 20, "percent_of_modes": [0, 1, 3, 13, 14, 21, 8, 3, 9, 5, 2, 3, 4, 4, 3, 1, 2, 3, 0]}, "mean_frequency_cm-1": 150, "mean_frequency_by_element_cm-1": {"Ba": 88, "Sr": 105, "Ca": 185, "Sb": 101, "O": 284}, "debye_temperature_of_the_mean_frequency_K": 288, "widest_gap_cm-1": 0, "zero_point_energy_meV_per_atom": 27.9, "vibrational_free_energy_meV_per_atom": {"50 K": 27, "100 K": 22, "200 K": 0, "298 K": -33, "600 K": -178, "1000 K": -430}, "vibrational_entropy_J_per_K_mol_atoms": {"50 K": 4.7, "100 K": 13.9, "200 K": 27.8, "298 K": 37.0, "600 K": 54.0, "1000 K": 66.6}, "isochoric_heat_capacity_J_per_K_mol_atoms": {"50 K": 9.3, "100 K": 17.2, "200 K": 22.3, "298 K": 23.6, "600 K": 24.6, "1000 K": 24.8}, "isochoric_specific_heat_at_298_K_J_per_g_K": 0.293, "mean_on_site_force_constant_N_per_m": {"Ba": 71, "Sr": 62, "Ca": 88, "Sb": 80, "O": 80}, "rms_displacement_along_one_axis_at_298_K_Å": {"Ba": 0.098, "Sr": 0.101, "Ca": 0.094, "Sb": 0.091, "O": 0.099}, "rms_displacement_along_one_axis_at_0_K_Å": {"Ba": 0.039, "Sr": 0.045, "Ca": 0.051, "Sb": 0.039, "O": 0.064}, "rms_displacement_by_axis_at_298_K_Å": {"Ba": {"c": 0.104, "perpendicular to c": 0.095}, "Sr": {"c": 0.102, "perpendicular to c": 0.101}, "Ca": {"c": 0.099, "perpendicular to c": 0.092}, "Sb": {"c": 0.093, "perpendicular to c": 0.09}, "O": {"c": 0.115, "perpendicular to c": 0.09}}}, "ground_state": {"method": "r²SCAN+rVV10", "program": "dft", "energy_above_hull_meV_per_atom": 4, "magnetic_order": "none"}, "notes_on_the_results": {"notes": ["The zone's boundary is listed only where a wave doubles the cell. The softest mode there has 47% of its kinetic energy on Sb, 24% on Ba, 15% on Ca and 10% on Sr, and moves the atoms mostly perpendicular to c.", "The spectrum has no gap wider than 6 cm⁻¹."]}, "run_times": {"this_property": ["r²SCAN+rVV10 single point (7 atoms, 200 k-points): 17 s on 4 vCPUs (AMD EPYC).", "r²SCAN+rVV10 single point, 39 runs: from 9 s (7 atoms, 200 k-points) to 23 s (14 atoms, 100 k-points) on 16 vCPUs, summing to 10 min.", "r²SCAN DFPT permittivity and Born charges with their ground state (7 atoms, 147 k-points, 588-point k-mesh for the density and further k-points of its own for the field's response): 48 s on 16 vCPUs (AMD EPYC).", "phonopy, phonon spectrum and thermal properties from given force constants (7 atoms): 2 s on 4 vCPUs (AMD EPYC).", "phonopy, phonon density of states from given force constants (7 atoms): 1 s on 4 vCPUs (AMD EPYC).", "phonopy, phonon dispersion from given force constants (7 atoms): 2 s on 4 vCPUs (AMD EPYC).", "Together these used 3.0 vCPU-hours."]}}